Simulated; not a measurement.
{"formula": "CrFeRh14", "space_group": "P4/mmm", "property": "Bader charges", "method": {"name": "r²SCAN, with Bader's analysis of the density", "program": "our DFT code", "known_error": "In our tests on over 100 crystals, our DFT code's and VASP's mean charges of an element differed by 0.01 e in the median, and by about 0.3 e at most, in perchlorates, where our DFT code's match a calculation with all the electrons."}, "notes": ["Sites are numbered by element in the order of the structure's list, and are given only where an element's atoms differ by 0.05 e or more.", "A Bader charge is not an oxidation state: in a salt it's usually smaller, and in an alloy it also counts how the atoms share the space.", "Our own script averages the atoms' charges, and gives any maximum of the density on a bond between two like atoms of a non-metal or metalloid to those atoms.", "Electrons between the atoms, as in an electride, count as an atom's unless the density has a maximum there.", "The remaining notes are on the crystal's structure and ground state.", "r²SCAN puts the magnetic metals Cr, Fe and Co too low in energy beside many of their compounds, so one that has been made can seem unstable, most of all where that element is among its competing phases.", "r²SCAN can give a metal moments that are too large, or that the real one lacks, and can choose the wrong order."], "values": {"mean_charges_e": {"Cr": 1.02, "Fe": 0.77, "Rh": -0.13}, "charges_of_unlike_sites_e": {"Rh1": 0.03, "Rh2": 0.0, "Rh3": -0.03, "Rh4": -0.27, "Rh5": -0.15}, "mean_basin_volumes_Å3": {"Cr": 9.6, "Fe": 9.9, "Rh": 14.2}}, "structure": {"cell": {"a": 5.356, "c": 7.593}, "sites": [["Cr", "1a", 0, 0, 0], ["Fe", "1c", 0.5, 0.5, 0], ["Rh", "1b", 0, 0, 0.5], ["Rh", "1d", 0.5, 0.5, 0.5], ["Rh", "2e", 0, 0.5, 0.5], ["Rh", "2f", 0, 0.5, 0], ["Rh", "8r", 0.2498, 0.2498, 0.2483]], "relaxed_in": "r²SCAN", "starting_structure": "a calculated one from the Alexandria database"}, "ground_state": {"method": "r²SCAN", "program": "our DFT code", "energy_above_hull_meV_per_atom": 14, "magnetic_order": "ferrimagnetic"}, "run_times": {"this_property": ["Our DFT code, r²SCAN single point with Bader charges (64 atoms, 300 k-points, spin-polarised): 7.4 min on 32 vCPUs (AMD EPYC)."]}}